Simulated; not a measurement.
{"property": "core-level binding energies and their shifts (XPS)", "surface": "bare Co(0001)", "species": "GaCl3 (gallium trichloride), after a reaction on the surface. It is split into ClGa (bonded to the surface's Co) and 2 × Cl (bonded to the surface's Co). Within the adsorbate 2 Ga–Cl bonds opened.", "structure_from": "r²SCAN+rVV10 in our DFT code relaxed it, after a search with a learned potential. That search was for the whole adsorbate and met this product on the way, so other products may lie lower, and the barrier to it wasn't calculated. In that functional it lies at -3.69 eV from the clean slab and the free adsorbate.", "series": ["Core levels of the products of the adsorption of compounds of Ga on bare Co(0001), changing the ligands", "Core levels of the products of the adsorption of the compounds MCl3 on bare Co(0001), changing the central atom M", "Core levels of the products of the adsorption of GaCl3 on the close-packed faces of bare metals, changing the metal", "Core levels of the products of the adsorption of GaCl3 on the metals, nitrides and oxides that meet in selective deposition, changing the surface"], "slab": "The slab was cut from the bulk crystal, with 4 atomic layers. The lowest 2 are held at the bulk's places. Here its cell has 64 Co, Ga and 3 Cl in all, on 0.84 nm², which makes 1.19 of the added species per nm².", "definition": "A binding energy is the energy that takes one electron out of that atom's core shell, with the other electrons relaxed and the nuclei held, as in the main line of an X-ray photoelectron spectrum (XPS). It counts from the Fermi level. For a shift from a gas, the clean face's work function is added. A shift is this line less the other, so that a positive one is a higher binding energy. Its initial-state part is the change in the depth of the shell's Kohn–Sham level without a hole, and its final-state part is the rest, which is negative where the hole is better screened. Satellites, multiplets and vibrations are left out.", "method": "Plane-wave PAW DFT in VASP 6.6.1, in r²SCAN, RPBE and PBEsol, all on that one structure, with a cutoff of 450 eV, real-space projectors, Gaussian smearing of 0.15 eV, a shifted 3×3 mesh, and the Coulomb kernel cut off across the vacuum. The PAW files are Co, Ga_d and Cl_GW. Each energy is the difference of two self-consistent total energies, with and without the hole (ΔSCF). The hole is spherical and has no spin, and the rest of the core is frozen. The runs are spin-polarised, with a free moment. The electron goes to the Fermi level. Our own classical correction, for a charge and its mirror image with the calculated dipole, takes out the repulsion of the hole's periodic images. Charges are Bader's, from critic2, and count the hole's own. They're only a rough guide to a shift, since a hole makes its atom's basin swell, and the border between two atoms of one element moves easily. So a species' gain of Bader electrons overstates what the hole draws from the slab, most of all where its atom is bonded to the surface. A bond here is a distance within about 0.4 Å of the sum of two covalent radii.", "scale": "The calculation gives only differences, so each functional is made to match one measured line of each element, which no shift depends on: Ga 2p3/2 at 1116.4 eV from the Fermi level in gallium (as given by the X-Ray Data Booklet); Cl 2p3/2 at 207.39 eV in HCl gas (as given by Beach, 1985); Co 2p3/2 at 778.06 eV from the Fermi level in CoTe₂ (as given by Shelke et al., 2025).", "known_errors": "Our lab check was on faces of metals, clean and with atoms or small molecules. r²SCAN missed 19 measured shifts of the substrate's own top atoms by 0.07 eV on average, or 20% of their mean size (RPBE by 0.06 eV and PBEsol by 0.06 eV), and by 0.1 at most, and had the right sign in 15 of the 15 of 0.2 eV or more. It missed 34 binding energies by 0.20 eV on average, or 0.05% (RPBE by 0.26 eV and PBEsol by 0.27 eV), and by 0.7 at most. In a change of those from one species or surface to another it missed by 0.29 eV, or 23% of the changes' mean size. That met our own marks. It had no case like this one, with such a species on this sort of substrate, so these values' errors may be larger. The scale of Ga and Co is set in a metallic crystal, and carries over to other materials less well. On such scales r²SCAN's binding energies of gases were off from measurements by -0.1 to +0.1 eV for Sn, -1.2 to -0.3 eV for Ti, -1.1 to -0.3 eV for Cr, +0.3 to +0.4 eV for Fe and +0.2 to +0.9 eV for Co (at most 0.3%), and no other element was tested. A distance between such a line and another element's has that error too, and shifts between like compounds should be surer. On the molecules by which we chose the PAW files, r²SCAN's shifts differed on average from those of all-electron PySCF, whose whole core relaxes, by 0.04 eV for Ga (2%; 4 molecules; 0.29 eV in the final-state part alone), 0.09 eV for Cl (3%; 7 molecules; 0.03 eV in the final-state part alone) and 0.04 eV for Co (5%; 2 molecules; 0.17 eV in the final-state part alone). In tests on Al, Cu or Ru, a line moved by 0.02 eV on average and 0.07 at most with the holes twice as far apart, at the same coverage (6 holes, in PBEsol); by 0.01 eV on average and 0.02 at most with a finer k-mesh (6 holes, in PBEsol); by 0.04 eV on average and 0.14 at most with a cutoff of 600 eV and exact projectors (6 holes, in r²SCAN). At the top of a tall species the holes' distance moved one by 0.11 eV. No thicker slab of a metal was tested. No shift of a surface species from a free molecule was checked against measurements, and such a one also has the error of the face's vacuum level. The lines are for this coverage, and include the field of the species in the other cells. In three PBEsol tests outside metals, a quarter of the coverage moved a line by 0.14 to 0.37 eV, or 14 to 27% of the species' change to the vacuum level. A line also depends on its structure: bonds 0.02 Å shorter moved one molecule's Hf 4f by 0.22 eV.", "substrate": {"about": "Its own lines are of a hole in a supercell of 36 atoms of the bulk crystal, at the slab's calculated lattice. The scales' crystals have lattices of their own, so even a pure metal's line can differ a little from the one that sets its scale.", "binding_energy_eV": {"Co 2p3/2": {"r²SCAN": 778.42, "RPBE": 778.29, "PBEsol": 778.35}}, "clean_face's_work_function_eV": {"r²SCAN": 5.01, "RPBE": 4.78, "PBEsol": 5.1}, "work_function_with_the_species_in_r²SCAN_eV": 5.37}, "lines": [{"line": "Ga 2p3/2", "atom": "Ga1", "which_is": "Ga in ClGa, bonded to Cl, and to 3 Co of the surface", "atoms_like_it_with_itself": 1, "bond_lengths_ang": {"Cl": [2.12], "surface Co": [2.4, 2.41, 2.41]}, "height_over_the_clean_face's_outermost_heavy_atom_ang": 1.9, "binding_energy_eV": {"r²SCAN": 1116.67, "RPBE": 1116.6, "PBEsol": 1116.56}, "in_r²SCAN": {"bader_charge_without_and_with_the_hole_e": [0.66, 0.55], "species'_gain_of_bader_electrons_with_the_hole": 1.08, "correction_for_the_hole's_images_already_included_eV": 0.0}}, {"line": "Cl 2p3/2", "atom": "Cl2", "which_is": "Cl, bonded to 3 Co of the surface", "atoms_like_it_with_itself": 2, "bond_lengths_ang": {"surface Co": [2.32, 2.34, 2.34]}, "height_over_the_clean_face's_outermost_heavy_atom_ang": 1.9, "binding_energy_eV": {"r²SCAN": 198.67, "RPBE": 198.71, "PBEsol": 198.73}, "in_r²SCAN": {"bader_charge_without_and_with_the_hole_e": [-0.54, -0.04], "species'_gain_of_bader_electrons_with_the_hole": 0.56, "correction_for_the_hole's_images_already_included_eV": -0.01}}, {"line": "Cl 2p3/2", "atom": "Cl3", "which_is": "Cl in ClGa, bonded to Ga", "atoms_like_it_with_itself": 1, "bond_lengths_ang": {"Ga": [2.12]}, "height_over_the_clean_face's_outermost_heavy_atom_ang": 4.1, "doubt": "The hole draws much of an electron from the slab, although it lies over 4 Å above the surface. That state may be weak in a spectrum, whose main line would then lie higher.", "binding_energy_eV": {"r²SCAN": 198.47, "RPBE": 198.49, "PBEsol": 198.44}, "in_r²SCAN": {"bader_charge_without_and_with_the_hole_e": [-0.54, 0.05], "species'_gain_of_bader_electrons_with_the_hole": 0.84, "correction_for_the_hole's_images_already_included_eV": -0.14}}, {"line": "Co 2p3/2", "atom": "Co4", "which_is": "surface Co bonded to 9 Co, and to Cl of the species", "atoms_like_it_with_itself": 6, "bond_lengths_ang": {"Co": "2.40 to 2.52", "species Cl": [2.32]}, "height_over_the_clean_face's_outermost_heavy_atom_ang": 0.0, "doubt": "The atom has a moment, so its measured line is split by the hole's spin, and this is only about the mean of those parts.", "binding_energy_eV": {"r²SCAN": 778.27, "RPBE": 778.06, "PBEsol": 778.1}, "shifts": [{"from": "the substrate's own line", "eV": {"r²SCAN": -0.15, "RPBE": -0.24, "PBEsol": -0.25}, "initial-state_part_in_r²SCAN_eV": -0.14, "final-state_part_in_r²SCAN_eV": -0.01}], "in_r²SCAN": {"bader_charge_without_and_with_the_hole_e": [0.16, 0.03], "moment_without_and_with_the_hole_muB": [1.88, 0.53], "correction_for_the_hole's_images_already_included_eV": 0.0}}, {"line": "Co 2p3/2", "atom": "Co5", "which_is": "surface Co bonded to 9 Co, and to Ga of the species", "atoms_like_it_with_itself": 3, "bond_lengths_ang": {"Co": "2.40 to 2.50", "species Ga": [2.41]}, "height_over_the_clean_face's_outermost_heavy_atom_ang": 0.0, "doubt": "The atom has a moment, so its measured line is split by the hole's spin, and this is only about the mean of those parts.", "binding_energy_eV": {"r²SCAN": 778.34, "RPBE": 778.15, "PBEsol": 778.18}, "shifts": [{"from": "the substrate's own line", "eV": {"r²SCAN": -0.07, "RPBE": -0.15, "PBEsol": -0.17}, "initial-state_part_in_r²SCAN_eV": -0.13, "final-state_part_in_r²SCAN_eV": 0.06}], "in_r²SCAN": {"bader_charge_without_and_with_the_hole_e": [-0.11, -0.19], "moment_without_and_with_the_hole_muB": [1.7, 0.4], "correction_for_the_hole's_images_already_included_eV": 0.0}}], "agreement_of_the_functionals": {"shifts_whose_sign_they_agree_on": 1, "shifts_whose_sign_they_disagree_on": 0, "other_shifts_within_0.1_eV_of_zero_in_one_or_more": 1, "their_mean_span": "0.10 eV, or 89% of the shifts' mean size"}, "clean_face's_top_atoms'_binding_energies_in_r²SCAN_eV": ["Co bonded to 9 Co, 0.0 Å deep: 778.28", "Co bonded to 12 Co, 1.9 Å deep: 778.47"], "structure": {"about": "In Å, with z along the outward normal. The atoms with lines are numbered, and the rest of the species and the slab's nearest atoms follow.", "cell_ang": [[9.853, 0.0, 0.0], [-4.927, 8.533, 0.0], [0.0, 0.0, 21.0]], "atoms": ["Ga1 0.00 0.00 0.00", "Cl2 0.02 5.67 -0.07", "Cl3 0.03 0.00 2.12", "Co4 1.25 4.96 -1.90", "Co5 1.25 0.71 -1.93", "Cl 3.69 3.55 -0.08", "Co 3.71 5.02 -1.89", "Co 4.97 2.81 -1.88", "Co 2.43 2.80 -1.89", "Co -1.27 4.94 -1.88", "Co 0.01 7.15 -1.88", "Co 2.46 5.67 -3.86", "Co 2.46 1.42 -3.87", "Co 1.24 3.55 -3.86", "Co -1.25 0.71 -1.91", "Co 0.00 5.68 -3.83", "Co 0.00 -1.45 -1.92", "Co 1.24 -0.72 -3.88", "Co 0.00 1.41 -3.88", "Co 2.43 -1.41 -1.95", "Co 0.00 2.79 -1.96", "Co 3.69 0.68 -1.97", "Co 2.50 7.13 -1.96", "Co 3.70 3.55 -3.84", "Co 3.70 -0.73 -3.87", "Co -3.68 4.98 -1.97", "Co 1.22 7.80 -3.87", "Co -1.23 3.56 -3.87", "Co 3.69 7.82 -3.87"]}, "run_times": ["the ground state of a slab in VASP, in PBEsol and then RPBE and then r²SCAN (68 atoms): 8,636 s on 16 vCPUs (AMD EPYC).", "a core hole of a slab in VASP, in PBEsol and then RPBE and then r²SCAN, 5 runs (68 atoms): 3,747 to 7,137 s each on 16 vCPUs (AMD EPYC, Intel Xeon)."]}